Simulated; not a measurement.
{"step": "ZrCl4* + H* → ZrCl3* + HCl*", "face": "ZrSi₂(021)", "about": "Part of a network of reactions for the thermal atomic layer deposition of ZrSi2 on itself. The slab was cut from the crystal at rev-vdW-DF2's lattice (a = 3.698, b = 14.789, c = 3.674 Å), and is 8.9 Å thick, with its lowest 56% of atoms held and Si outermost. In rev-vdW-DF2 it had the lowest surface energy, by only 2.8%, of 36 endings of 9 low-index faces that aren't polar, each in its smallest cell, at chemical potentials midway between those of the film's equilibria with its two neighbouring solids. In rev-vdW-DF2's tests of this slab with Cl, CO and an adatom, a finer k-mesh than the energies' moved an energy of adsorption by up to 0.02 eV (1.3%), a wider cell (where the site was the same) by 0.03 eV (2.3%), and more held layers by 0.10 eV (7.1%), where the percentages are of those energies' mean size. By rev-vdW-DF2's static energies this ending would take up more Si even at the film's Si-poor limit, so a lone fragment here binds to a face that would probably be partly covered.", "method": "Plane-wave PAW DFT in our DFT code. rev-vdW-DF2 made the structures and vibrations, from starts that learned potentials proposed, and r²SCAN+rVV10, optB88-vdW and RPBE are single points on those structures. optB88-vdW is close kin to rev-vdW-DF2, so their agreement shows little, and RPBE has no dispersion, so it binds large fragments too weakly. A star marks what is adsorbed. Each fragment is alone in its cell on a clean face, where a film that grows is crowded and rough. Energies are electronic, with no zero-point energy unless they say so. The slab is Zr18Si36, with its lowest 30 atoms held, in a cell of 0.92 nm² by 25 Å, with a dipole correction. Its k-mesh is 2×2 shifted for structures and 3×3 for energies, which are extrapolated from a Gaussian smearing of 0.2 eV. Each energy had a search for lower electronic states. rev-vdW-DF2's also tested for a magnet, and the other methods have spin only where it found one. Wavenumbers are with the slab held still, so by the reduced mass the stretch of a bond to one of its atoms is too low, by up to about half where that atom is much the lighter. Reactants and products are each at their lowest found, and apart, from runs that aren't among those timed here. For a metal complex that any cycle doses, a whole silane, H2, O2, O3 and N2O, that is only among the forms in which it lands from the gas. Atoms count as bonded within 1.22 times the sum of their covalent radii plus 0.1 Å, and hollows of different stacking aren't told apart.", "search": "The learned potential PET-MAD began 36 scans and 80 guesses with the bonds half made, and refined the lowest, which it also tried at 24 other places. Another learned potential climbed from 32 copies of the lowest tops. DFT tried 2 of the lowest paths, and a lower one may exist. Moves between sites and conformers are taken to be faster than the step. One calculator jumped between all these structures, which is the likely cause of any warning on its trajectory's energy.", "known_errors": ["Against 15 barriers of small molecules on Ru, Rh, Ir and NiAl, derived from measurements (three are those of functionals that match molecular beams, one of them RPBE), the mean absolute error was 0.41 eV (46% of the mean size) in rev-vdW-DF2, 0.50 (55%) in r²SCAN+rVV10, 0.35 (39%) in optB88-vdW and 0.16 (18%) in RPBE. On average rev-vdW-DF2 put the 7 from the gas 0.56 eV (77%) too low, the 5 splittings on the surface 0.29 eV (31%) too low and the 3 recombinations 0.28 eV (22%) too high. In rev-vdW-DF2, 29 differences between them of over 0.2 eV (0.87 on average) were 58% off, and 86% had the right sign. So rev-vdW-DF2 missed our pass mark (0.2 eV and 25%, with differences under 50% off and 85% right in sign). RPBE met it. Trends between faces are barely tested. No measured case had a halogen, a precursor or a large ligand, or was on Mo or a silicide.", "In all 26 whole reactions that were checked against tabulated enthalpies (of metal halides, carbonyls and RuO₄), all four methods put the way from the gaseous precursor to the film too far uphill, by a mean 1.6 to 1.9 eV a molecule (47% to 57% of the mean size). Their spread doesn't show this error, and how it's shared among the steps is unknown.", "A random 162 steps were searched again on PET-MAD alone, about three times as hard and from another seed. In rev-vdW-DF2 its top was over 0.1 eV lower (about 14% of a typical barrier) in 24, and that much higher in 11. Only 10 of the lower ones were converged saddles that lead to the products, and those were at most 0.5 eV lower.", "As a test of the program alone, VASP made r²SCAN+rVV10 single points on the same structures for 1099 steps of smaller fragments without spin. Its barriers differed from our DFT code's by a mean 0.004 eV (0.6% of their mean size), and by at most 0.03."], "outcome": "The top is a saddle that was converged on DFT's forces, with a negative curvature along its mode. DFT relaxations from its two sides gave the structures before and after it. Those could stop at 0.05 eV/Å, so either may be a shelf and no true minimum. The saddle's mode hardly changes the reacting Zr–Cl or Cl–H distance, so it's mainly another motion, such as a turn, a slide or an approach to the slab.", "top_above_the_reactants_eV": {"rev-vdW-DF2": 1.51, "r²SCAN+rVV10": 1.54, "optB88-vdW": 1.51, "RPBE": 1.26, "range": "0.28 eV, 19% of their mean size (0.03 eV without RPBE)"}, "reaction_energy_eV": {"rev-vdW-DF2": 1.33, "r²SCAN+rVV10": 1.4, "optB88-vdW": 1.36, "RPBE": 1.1, "range": "0.30 eV, 23% of their mean size (0.07 eV without RPBE)", "signs": "agree"}, "rates": {"about": "By transition-state theory, at kT/h over the highest in free energy of the top and the two sides, with no tunnelling, diffusion or count of equivalent paths. Where two fragments meet, a constant is per site, and is to be multiplied by both coverages. The adsorbate's atoms vibrate harmonically on a rigid slab, with imaginary modes and those under 50 cm⁻¹ raised to that, which understates the entropy of what is loosely bound.", "°C": [200, 300, 400], "forward": {"rev-vdW-DF2_zero_point_change_to_the_top_eV": -0.05, "rev-vdW-DF2_prefactor_over_the_top_at_300_°C_per_s": "4.5e+13", "log10_rate_constant_per_s": {"rev-vdW-DF2": [-1.9, 0.9, 2.8], "r²SCAN+rVV10": [-2.3, 0.6, 2.6], "optB88-vdW": [-1.9, 0.9, 2.8], "RPBE": [0.7, 3.0, 4.7], "range": [3.0, 2.4, 2.1], "range_without_RPBE": [0.4, 0.3, 0.2]}}, "backward": {"rev-vdW-DF2_zero_point_change_to_the_top_eV": -0.05, "rev-vdW-DF2_prefactor_over_the_top_at_300_°C_per_s": "1.8e+12", "log10_rate_constant_per_s": {"rev-vdW-DF2": [10.9, 11.1, 11.3], "r²SCAN+rVV10": [11.3, 11.4, 11.6], "optB88-vdW": [11.2, 11.4, 11.6], "RPBE": [11.1, 11.3, 11.5], "range": [0.4, 0.3, 0.3], "range_without_RPBE": [0.4, 0.3, 0.3]}}}, "in_rev-vdW-DF2": {"apart": {"ZrCl4*": "Zr to 3 Si and 3 Zr; Cl to 1 Zr (×3)", "H*": "H to 1 Si and 1 Zr", "ZrCl3*": "Zr to 3 Si and 3 Zr; Cl to 1 Zr (×2)", "HCl*": "Cl to 1 Zr"}, "along_the_path": {"before": {"eV_against_the_top_on_the_structures_mesh": -0.62, "parting_Zr1–Cl2_Å": 2.39, "forming_Cl2–H6_Å": 2.47, "bonded": "Zr to 2 Si and 1 Zr; Cl to 1 Zr (×2); H to 1 Si"}, "top": {"eV_against_the_top_on_the_structures_mesh": 0.0, "parting_Zr1–Cl2_Å": 2.88, "forming_Cl2–H6_Å": 1.37, "bonded": "Zr to 2 Si and 3 Zr; Cl to 1 Zr (×2)"}, "after": {"eV_against_the_top_on_the_structures_mesh": -0.2, "parting_Zr1–Cl2_Å": 4.52, "forming_Cl2–H6_Å": 1.32, "bonded": "Zr to 3 Si and 3 Zr; Cl to 1 Zr (×2)"}}, "at_the_top": {"bonds_to_the_slab_Å": {"Zr1–Si(s)": [2.73, 2.82], "Zr1–Zr(s)": [3.64, 3.69, 3.85], "Cl3–Zr(s)": [2.7], "Cl4–Zr(s)": [2.69]}, "own_bonds_Å": {"Zr1–Cl2": 2.88, "Zr1–Cl3": 2.54, "Zr1–Cl4": 2.5, "Zr1–Cl5": 2.37, "Cl2–H6": 1.37}, "bader_charge_e": -0.12, "bader_charges_e": {"Zr1": 1.9, "Cl2": -0.36, "Cl3": -0.67, "Cl4": -0.65, "Cl5": -0.58, "H6": 0.24}, "work_function_eV": {"clean": 4.95, "with_it": 5.23}, "d_band_centre_of_the_bonded_atoms_when_clean_eV": 1.3, "largest_move_of_a_slab_atom_Å": 0.21, "wavenumbers_cm-1": "151i 41 54 63 75 95 116 125 130 138 169 176 195 255 281 360 406 1867", "structure_Å": "Zr1 0.00 0.00 1.46; Cl2 2.33 1.01 2.80; Cl3 -0.59 2.45 1.78; Cl4 -2.45 -0.35 1.78; Cl5 0.54 -1.79 2.92; H6 2.38 1.46 1.51; Zr(s) 2.20 -1.42 -1.36; Zr(s) -0.72 2.74 -0.90; Zr(s) -2.75 -0.29 -0.90; Si(s) -0.39 -1.85 -0.51; Si(s) 1.63 1.17 -0.52"}}, "run_times": ["a search for a fragment's poses with the learned potential PET-MAD (59 atoms): 1,028 s on 16 vCPUs (Intel Xeon).", "a search for a step's saddles with the learned potential PET-MAD (60 atoms): 2,625 s on 16 vCPUs (AMD EPYC).", "rev-vdW-DF2 search for a saddle and its ends in our DFT code, with the learned potential PET-MAD choosing the steps (60 atoms): 466 s on 16 vCPUs (Intel Xeon).", "rev-vdW-DF2 relaxation of a slab in our DFT code (54 atoms): 18 s on 16 vCPUs (AMD EPYC).", "rev-vdW-DF2 single point on a slab in our DFT code, with a search for lower electronic states, 3 runs (54 to 60 atoms): 11 to 107 s each on 16 vCPUs (AMD EPYC).", "r²SCAN+rVV10 single point on a slab in our DFT code, with a search for lower electronic states, 2 runs (54 to 60 atoms): 105 to 211 s each on 16 vCPUs (Intel Xeon).", "optB88-vdW single point on a slab in our DFT code, with a search for lower electronic states, 2 runs (54 to 60 atoms): 20 to 50 s each on 16 vCPUs (AMD EPYC, Intel Xeon).", "RPBE single point on a slab in our DFT code, with a search for lower electronic states, 2 runs (54 to 60 atoms): 16 s each on 16 vCPUs (AMD EPYC).", "searches for saddles and their ends with a learned potential, and not DFT (60 atoms): 39 s on one shared H100.", "rev-vdW-DF2 force constants of an adsorbate by finite differences in our DFT code (60 atoms): 246 s on 16 vCPUs (AMD EPYC)."]}